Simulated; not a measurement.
{"material": "amorphous SiO₂/largely crystalline HfO₂ with an oxide layer of 50% Po and 50% Ta", "family": "dipole layers between amorphous silica and largely crystalline hafnia", "design": {"dopant": "Po", "codopant": "Ta", "share": 50}, "added_cations_1e14_per_cm2": {"Po": 3.63, "Ta": 3.63}, "method": "Learned potentials made this structure. NEP89 quenched the two films, and PET-MAD relaxed them, and then, with every mass set to 25 u, melted the middle of the stack at 5000 K, held it at 3200 K for 4.5 ps, cooled it to 1400 K in 9 ps and then to 100 K, and relaxed it. r²SCAN at 500 eV (PAW, Γ point, dipole correction) then relaxed it for up to 12 steps, towards 0.12 eV/Å. Atoms tagged 0 stayed where the potentials put them, and those tagged 2 moved as one body. The undoped stacks' and crystalline oxides' values were calculated beforehand in the DFT code, with the same PAW files. A threshold shift is the vacuum step of a blank, which is the same stack with a layer of HfO₂, less this stack's.", "check_against_measurements": "This method missed its check: for six elements, differences between mean shifts were 0.32 V off, where 0.25 was allowed and predicting no change gives 0.44. That supports a large change's direction, and not its size. The other quantities are unchecked. No measured shift was compared for Po.", "limits": "There is no silicon channel, gate metal or fixed charge, and the layer was put at the interface by hand. The potentials have no explicit long-range electrostatics. PET-MAD's energies favour large dipoles more than r²SCAN's do, so it probably exaggerates differences between layers. The slab's free faces can set its gap. The melt's height is fixed by an assumed volume for each oxide, which the added thickness mostly repeats.", "note": "This is one small glass. Its step scatters from glass to glass by 0.6 to 1.2 V, depending on the layer, so only the mean of many is a prediction. A state's shares are as the DFT code divides it among the atoms, and another division would give other shares.", "zero_of_the_shifts": "The blank only adds HfO₂ to HfO₂, which should shift nothing, yet its vacuum step lies 0.26 ± 0.05 V from that of the stack with no layer, for an unknown cause. So the zero of these shifts is unsure by about that much, and those from the blank were mostly more negative than the measured ones.", "threshold_shift_of_all_cells_V": {"mean": -0.796, "standard_error": 0.076, "cells": 125, "mean_from_the_stack_with_no_layer": -0.512}, "r2SCAN": {"vacuum_step_hafnia_less_silica_eV": -1.108, "slab_gap_eV": 2.54, "highest_filled_state_shares": {"Si": 0.0, "O": 0.95, "Hf": 0.05, "Ta": 0.0, "Po": 0.0}, "lowest_empty_state_shares": {"Si": 0.01, "O": 0.43, "Hf": 0.05, "Ta": 0.03, "Po": 0.49}, "threshold_shift_V": -0.824, "largest_force_left_eV_per_angstrom": 0.263, "dopants": {"Po": {"effective_coordination_number": 3.65, "oxygen_bond_angstrom": 2.082, "share_of_its_oxygens_on_Si": 0.62, "share_of_its_oxygens_on_Hf": 0.19}, "Ta": {"effective_coordination_number": 4.86, "oxygen_bond_angstrom": 1.93, "share_of_its_oxygens_on_Si": 0.18, "share_of_its_oxygens_on_Hf": 0.47}}, "Si_O_Si_bridges": 41, "oxygens_on_one_Si": 14, "O_O_bonds": 0}, "structure_from_the_learned_potentials": {"cell_angstrom": [10.5, 10.5, 30.0], "elements": "Si O O O O Si Si O O O Si O Si O O Si Si O Si Si O O O O O O O Si O O Si O O O O O O O Si O Si Si O O Si O Si O O O O Si O O O O Si O O O Si O O Si O O Si O O Si Si Si O Hf Hf O O O O O O O O Hf O Hf O O O O O Hf O Hf O Hf O O O O O Hf Hf O O Hf Hf O O O O O Hf Hf O O O O Hf Hf O O O O Hf Hf O O O O Hf Hf O O Hf Hf O Hf Hf O O O Hf O Ta O O O Po O O O O O Ta O Po O O Ta Po Ta Po O O O O O O O", "tags": "00000101101101110010101010110010110000110110010101101101111000011010010022122212111111222121212112212111221211122211112212211211122222211221221111111111111111111111111111", "positions_angstrom": [[2.89, 8.423, 5.958], [7.888, 6.806, 6.306], [8.286, 2.009, 7.284], [9.665, 8.575, 5.81], [4.387, 8.602, 5.382], [6.656, 2.067, 13.433], [6.776, 9.222, 8.839], [4.137, 3.372, 9.956], [2.19, 4.044, 14.916], [8.072, 8.752, 7.976], [3.287, 7.079, 13.418], [0.161, 6.048, 10.62], [1.938, 3.24, 7.025], [6.932, 10.269, 10.039], [4.417, 5.965, 13.735], [9.407, 5.218, 9.988], [1.843, 8.073, 8.499], [3.144, 2.26, 6.545], [1.617, 7.942, 15.909], [1.388, 6.0, 6.5], [2.156, 6.813, 12.29], [4.971, 0.527, 5.793], [6.327, 0.634, 12.67], [1.742, 9.541, 5.601], [9.841, 3.62, 10.076], [8.966, 5.626, 8.494], [8.114, 5.732, 10.794], [9.545, 1.765, 13.08], [0.643, 9.047, 7.958], [0.4, 2.81, 6.721], [0.028, 2.123, 10.206], [2.182, 4.626, 6.262], [5.653, 5.565, 11.171], [9.354, 0.308, 13.796], [7.006, 9.18, 5.548], [5.868, 2.868, 6.237], [1.496, 6.551, 8.031], [10.315, 5.756, 6.202], [1.227, 5.613, 11.757], [6.479, 7.784, 9.675], [8.16, 8.385, 6.381], [5.966, 0.539, 11.106], [6.181, 2.062, 10.629], [10.125, 0.452, 6.33], [8.85, 5.644, 6.871], [1.652, 2.095, 10.58], [0.329, 9.528, 6.42], [2.199, 8.406, 10.036], [4.987, 1.571, 8.296], [9.934, 1.404, 11.529], [0.089, 2.667, 13.924], [9.874, 1.693, 7.302], [2.533, 7.193, 14.82], [4.434, 10.492, 10.872], [2.157, 7.042, 5.522], [6.894, 7.358, 12.371], [6.804, 6.751, 10.866], [2.244, 4.558, 11.108], [2.44, 9.285, 16.339], [5.635, 9.435, 7.712], [4.702, 1.822, 6.704], [6.578, 3.609, 8.598], [3.113, 8.473, 7.575], [0.674, 4.125, 14.385], [8.793, 7.531, 17.31], [1.97, 3.516, 8.61], [2.553, 3.381, 10.09], [10.328, 1.296, 8.787], [8.047, 4.34, 6.407], [5.467, 2.714, 9.366], [7.188, 3.207, 7.129], [5.518, 9.542, 6.099], [3.437, 2.068, 22.79], [10.436, 0.598, 24.183], [1.802, 7.436, 19.162], [6.932, 2.067, 22.794], [5.181, 4.555, 24.56], [5.187, 6.996, 24.61], [8.591, 8.74, 20.954], [5.188, 9.804, 24.556], [0.677, 0.744, 15.935], [8.702, 5.923, 20.839], [8.512, 0.668, 20.207], [3.412, 10.034, 20.519], [1.742, 3.389, 20.908], [10.369, 4.686, 20.433], [10.433, 4.596, 22.603], [10.431, 7.319, 22.797], [10.441, 9.847, 22.598], [0.081, 0.822, 18.809], [1.689, 9.802, 24.554], [5.119, 7.283, 19.287], [3.434, 4.596, 22.604], [3.397, 4.82, 20.494], [10.434, 2.07, 22.796], [6.989, 4.69, 20.464], [0.237, 8.433, 15.188], [3.434, 7.317, 22.8], [8.682, 4.555, 24.558], [8.474, 3.856, 17.37], [6.939, 7.315, 22.791], [1.665, 2.014, 19.293], [8.696, 7.355, 19.41], [5.217, 5.867, 20.739], [1.688, 1.743, 24.606], [3.437, 0.597, 24.181], [5.086, 2.112, 19.323], [8.68, 7.0, 24.618], [6.959, 8.542, 18.827], [6.995, 6.063, 18.882], [8.779, 3.399, 20.902], [3.44, 9.842, 22.599], [6.935, 5.849, 24.187], [8.683, 3.185, 23.085], [5.027, 3.42, 20.928], [6.935, 3.022, 19.274], [5.26, 2.564, 17.157], [6.791, 1.677, 14.983], [6.933, 0.6, 24.185], [8.684, 8.435, 23.082], [8.229, 1.134, 17.126], [1.682, 4.552, 24.558], [8.688, 9.808, 24.55], [5.228, 8.64, 20.904], [8.83, 2.192, 18.765], [1.684, 8.433, 23.082], [4.509, 0.411, 15.907], [1.735, 8.687, 20.953], [6.821, 9.463, 16.036], [5.182, 1.748, 24.613], [5.183, 3.187, 23.085], [5.187, 8.433, 23.084], [1.678, 6.994, 24.612], [6.935, 9.845, 22.602], [10.43, 5.848, 24.188], [6.842, 10.034, 20.379], [1.538, 5.926, 20.509], [1.685, 3.185, 23.083], [3.431, 5.847, 24.19], [1.622, 0.681, 20.804], [8.682, 1.748, 24.612], [6.936, 4.593, 22.603], [10.384, 10.052, 20.434], [7.441, 6.141, 15.844], [2.63, 0.471, 15.58], [0.461, 5.01, 13.035], [0.075, 3.31, 18.926], [10.258, 4.906, 15.514], [2.758, 9.709, 11.696], [8.141, 2.575, 12.979], [10.455, 8.476, 19.176], [3.371, 3.502, 18.833], [5.605, 3.275, 13.241], [2.599, 0.327, 13.752], [6.267, 0.832, 16.584], [6.146, 0.494, 18.518], [3.57, 3.799, 16.658], [1.437, 7.048, 17.208], [3.456, 8.626, 19.061], [9.053, 5.458, 16.846], [9.578, 10.12, 15.716], [6.904, 7.756, 16.816], [6.263, 5.376, 13.138], [3.467, 6.117, 18.937], [9.921, 5.78, 18.622], [3.385, 0.931, 19.028], [2.497, 2.13, 16.768], [5.182, 7.3, 17.205], [5.216, 0.701, 20.829], [3.926, 8.478, 12.826]]}, "structure_after_r2SCAN": {"cell_angstrom": [10.5, 10.5, 30.0], "elements": "Si O O O O Si Si O O O Si O Si O O Si Si O Si Si O O O O O O O Si O O Si O O O O O O O Si O Si Si O O Si O Si O O O O Si O O O O Si O O O Si O O Si O O Si O O Si Si Si O Hf Hf O O O O O O O O Hf O Hf O O O O O Hf O Hf O Hf O O O O O Hf Hf O O Hf Hf O O O O O Hf Hf O O O O Hf Hf O O O O Hf Hf O O O O Hf Hf O O Hf Hf O Hf Hf O O O Hf O Ta O O O Po O O O O O Ta O Po O O Ta Po Ta Po O O O O O O O", "tags": "00000101101101110010101010110010110000110110010101101101111000011010010022122212111111222121212112212111221211122211112212211211122222211221221111111111111111111111111111", "positions_angstrom": [[2.89, 8.423, 5.958], [7.888, 6.806, 6.306], [8.286, 2.009, 7.284], [9.665, 8.575, 5.81], [4.387, 8.602, 5.382], [6.47, 1.974, 13.43], [6.776, 9.222, 8.839], [4.098, 3.334, 9.98], [1.831, 4.108, 15.02], [8.072, 8.752, 7.976], [3.113, 7.076, 13.387], [0.059, 6.034, 10.612], [1.938, 3.24, 7.025], [6.923, 10.288, 10.014], [4.228, 5.931, 13.66], [9.318, 5.197, 9.99], [1.843, 8.073, 8.499], [3.144, 2.26, 6.545], [1.22, 7.75, 15.788], [1.388, 6.0, 6.5], [1.962, 6.819, 12.281], [4.971, 0.527, 5.793], [6.225, 0.558, 12.617], [1.742, 9.541, 5.601], [9.764, 3.609, 10.061], [8.966, 5.626, 8.494], [8.003, 5.671, 10.779], [9.358, 1.657, 13.02], [0.643, 9.047, 7.958], [0.4, 2.81, 6.721], [-0.045, 2.125, 10.206], [2.182, 4.626, 6.262], [5.518, 5.561, 11.085], [9.106, 0.179, 13.638], [7.006, 9.18, 5.548], [5.868, 2.868, 6.237], [1.496, 6.551, 8.031], [10.315, 5.756, 6.202], [1.112, 5.577, 11.739], [6.474, 7.797, 9.692], [8.16, 8.385, 6.381], [5.902, 0.517, 11.051], [6.149, 2.057, 10.628], [10.125, 0.452, 6.33], [8.85, 5.644, 6.871], [1.57, 2.124, 10.615], [0.329, 9.528, 6.42], [2.19, 8.359, 10.037], [4.987, 1.571, 8.296], [9.768, 1.385, 11.461], [-0.028, 2.51, 13.835], [9.874, 1.693, 7.302], [2.342, 7.182, 14.773], [4.378, 10.471, 10.816], [2.157, 7.042, 5.522], [6.783, 7.256, 12.403], [6.71, 6.72, 10.867], [2.193, 4.583, 11.092], [1.921, 9.103, 16.39], [5.635, 9.435, 7.712], [4.702, 1.822, 6.704], [6.578, 3.609, 8.598], [3.113, 8.473, 7.575], [0.385, 4.009, 14.32], [8.215, 7.092, 17.138], [1.97, 3.516, 8.61], [2.51, 3.38, 10.103], [10.328, 1.296, 8.787], [8.047, 4.34, 6.407], [5.447, 2.724, 9.366], [7.188, 3.207, 7.129], [5.518, 9.542, 6.099], [2.836, 1.562, 22.591], [9.835, 0.092, 23.984], [1.194, 6.964, 18.96], [6.331, 1.562, 22.595], [4.58, 4.049, 24.361], [4.586, 6.49, 24.412], [7.982, 8.257, 20.755], [4.587, 9.299, 24.357], [0.188, 0.499, 15.9], [8.128, 5.44, 20.637], [7.918, 0.194, 20.049], [2.818, 9.552, 20.323], [1.153, 2.915, 20.724], [9.8, 4.221, 20.251], [9.832, 4.09, 22.404], [9.83, 6.813, 22.598], [9.84, 9.341, 22.4], [-0.509, 0.368, 18.673], [1.088, 9.296, 24.355], [4.528, 6.808, 19.07], [2.832, 4.09, 22.405], [2.805, 4.355, 20.314], [9.833, 1.564, 22.598], [6.4, 4.219, 20.279], [-0.124, 8.225, 14.993], [2.833, 6.811, 22.601], [8.081, 4.049, 24.359], [7.949, 3.439, 17.175], [6.337, 6.809, 22.592], [1.075, 1.544, 19.145], [8.108, 6.887, 19.228], [4.613, 5.392, 20.522], [1.087, 1.238, 24.407], [2.836, 0.092, 23.982], [4.509, 1.634, 19.145], [8.079, 6.494, 24.418], [6.368, 8.079, 18.61], [6.425, 5.582, 18.704], [8.211, 2.915, 20.682], [2.839, 9.336, 22.4], [6.334, 5.343, 23.988], [8.082, 2.679, 22.886], [4.423, 2.933, 20.731], [6.354, 2.568, 19.102], [4.777, 2.168, 17.022], [6.48, 1.458, 14.951], [6.332, 0.094, 23.986], [8.083, 7.929, 22.883], [7.744, 0.645, 17.016], [1.081, 4.046, 24.36], [8.087, 9.302, 24.351], [4.651, 8.152, 20.692], [8.269, 1.749, 18.637], [1.082, 7.927, 22.883], [4.062, 0.079, 15.618], [1.138, 8.204, 20.742], [6.304, 9.094, 15.849], [4.581, 1.242, 24.414], [4.582, 2.682, 22.886], [4.586, 7.927, 22.884], [1.077, 6.488, 24.413], [6.334, 9.339, 22.403], [9.828, 5.342, 23.989], [6.254, 9.556, 20.199], [0.972, 5.45, 20.318], [1.084, 2.68, 22.884], [2.83, 5.341, 23.991], [1.045, 0.201, 20.637], [8.081, 1.242, 24.413], [6.334, 4.087, 22.404], [9.788, 9.577, 20.264], [6.914, 5.778, 15.592], [2.168, 0.212, 15.466], [0.319, 4.896, 12.962], [-0.483, 2.863, 18.736], [9.756, 4.639, 15.327], [2.685, 9.693, 11.62], [7.974, 2.518, 13.055], [9.856, 8.018, 18.998], [2.787, 3.048, 18.647], [5.418, 3.173, 13.228], [2.054, 0.063, 13.634], [5.773, 0.498, 16.418], [5.599, 0.042, 18.317], [3.189, 3.571, 16.608], [0.926, 6.736, 16.98], [2.868, 8.132, 18.879], [8.508, 5.054, 16.665], [9.157, 9.859, 15.513], [6.35, 7.392, 16.613], [6.043, 5.293, 13.061], [2.883, 5.612, 18.682], [9.411, 5.364, 18.425], [2.788, 0.472, 18.817], [2.102, 1.917, 16.43], [4.65, 6.848, 16.987], [4.62, 0.215, 20.627], [3.783, 8.448, 12.77]]}, "run_times": ["melt and quench of 2 cells with the learned potential PET-MAD, 64 runs (170 atoms): 2,126 to 9,686 s each on 4 vCPUs (AMD EPYC, Intel Xeon).", "r²SCAN relaxation, 126 runs (170 atoms): 477 to 2,727 s each on 16 vCPUs (AMD EPYC, Intel Xeon).", "HSE06 single point, 4 runs (170 atoms): 732 to 1,342 s each on 16 vCPUs (AMD EPYC, Intel Xeon)."]}